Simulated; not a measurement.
{"material": "P4₂/mnm RuO₂(110) on Cmcm CaAg(010)", "family": "joints between two conductors", "design": {"substrate": "CaAg", "film": "RuO2", "fit": 1}, "method": "One abrupt interface between two stoichiometric slabs in vacuum, at 0 K, with the film strained to the substrate. Indices are on the axes of each space group's standard setting. Each crystal was relaxed beforehand in r²SCAN+rVV10 in VASP. The learned potential PET-MAD ranked its faces and endings, and with D3 chose the arrangement, and but for magnetic metals and some other magnets set the film's thinning and inner displacements and each slab's far face, which DFT holds as they are. r²SCAN+rVV10 in our DFT code (PAW, 480 eV, dipole correction) relaxed up to 6 Å on each side of the interface, and the same atoms of each slab alone, for up to three pairs of endings. The values are those of the pair with the highest work of separation less the cost of its two cuts, which is the potential's less what the bare slabs gain in DFT.", "check_against_measurements": {"summary": "The works were compared with published values for 30 pairs. The 6 pairs of solid elements, whose values rest on estimated surface energies, were 0.27 J/m² off (root mean square), but the 24 of a metal on a carbide, nitride or boride, mostly measured as liquid drops and then raised by 28% (the median by which the solid metals' calculated surface energies exceed their liquids' measured surface tensions), were 1.3 J/m² too high on average, and their differences hardly beat predicting none (1.15 against 1.26 J/m²). The work functions of 41 faces, nearly all of elements, were 0.31 eV off, and 0.11 eV too low on average. Works between other compounds, and the distance, are unchecked. About a fifth of the library was added after this comparison: most of its magnets, ordered alloys and semimetals, every crystal of over 24 atoms, and those with Pr, Nd or a noble gas.", "properties": {"work of separation": {"bar": "missed, with an error in a change of 1.18 J/m², against a bar of 0.45 and 1.44 for predicting no change", "least_change_taken_as_resolved": "1.45 J/m²"}, "contact potential": {"bar": "missed, with an error in a change of 0.41 eV, against a bar of 0.30 and 0.82 for predicting no change", "least_change_taken_as_resolved": "0.45 eV"}}}, "warnings": ["Nothing tests how far the two crystals would react in time, or whether this interface could be grown. Other faces, endings or oxygen contents can give very different values."], "caution": "Some of these results are doubtful; see the notes after them.", "substrate": {"formula": "CaAg", "space_group": "Cmcm", "lattice_lengths_A": [3.979, 11.276, 4.695], "face": "(010)", "cells_in_the_ending": 1, "outer_planes_before_relaxing": "Ca, Ag at 0.8 Å, Ag at 2.4 Å", "on_the_relaxed_bare_face": "each element's outermost atom lies at a depth of 0.0 Å for Ca and 0.8 Å for Ag", "bare_work_function_eV": 2.78}, "film": {"formula": "RuO2", "space_group": "P4_2/mnm", "lattice_lengths_A": [4.469, 4.469, 3.11], "face": "(110)", "cells_in_the_ending": 1, "outer_planes_before_relaxing": "O, Ru₂O₂ at 1.2 Å, O at 2.5 Å", "on_the_relaxed_bare_face": "each element's outermost atom lies at a depth of 0.0 Å for O and 1.1 Å for Ru", "note": "The lattice lengths are the unstrained crystal's, and the bare levels the strained film's.", "bare_work_function_eV": 5.53}, "fit": "5 cells of RuO₂(110) on 5 of CaAg(010), with [1-10] along [10-1], in 93.4 Å² and 180 atoms; the film is strained by −0.7% and −4.3% in the plane and +1.2% along its normal", "values": {"work_of_separation_J_per_m2": 3.2, "shortest_distance_across_A": 2.16, "contact_potential_eV": 2.74}, "standard_errors": {}, "definitions": {"work_of_separation_J_per_m2": "The energy to part the interface into two relaxed slabs, with the film still strained.", "shortest_distance_across_A": "The shortest distance between an atom of the substrate and one of the film.", "contact_potential_eV": "The film's work function less the substrate's, on the bare faces that join."}, "search": ["the learned potential PET-MAD, with D3's dispersion, relaxed 32 placings, and has a work of separation of 3.15 J/m² for this one", "CaAg ends, before relaxing and in one cell of its face, in Ca, Ag at 0.8 Å, Ag at 2.4 Å", "RuO₂ ends, before relaxing and in one cell of its face, in O, Ru₂O₂ at 1.2 Å, O at 2.5 Å"], "other_endings": [], "bonding": "shortest distance across 2.16 Å (O–Ca, the film's atom first); contacts within 1.17 times their covalent radii and 0.7 Å of both atoms' shortest: O–Ca 18.2 per nm² at 2.16–2.47 Å, O–Ag 3.2 per nm² at 2.33–2.42 Å, Ru–Ca 4.3 per nm² at 2.76–2.84 Å, Ru–Ag 1.1 per nm² at 3.08 Å", "structure": {"cell_A": [[3.979, 4.695, 0.0], [-11.938, 9.391, 0.0], [0.0, 0.0, 40.96]], "symbols": "Ca Ag Ag Ca Ca Ag Ag Ca Ca Ag Ag Ca Ca Ag Ag Ca Ca Ag Ag Ca Ca Ag Ag Ca Ca Ag Ag Ca Ca Ag Ag Ca Ca Ag Ag Ca Ca Ag Ag Ca Ca Ag Ag Ca Ca Ag Ag Ca Ca Ag Ag Ca Ca Ag Ag Ca Ca Ag Ag Ca O Ru Ru O O O O Ru Ru O O O O Ru Ru O O O O Ru Ru O O O O Ru Ru O O O O Ru Ru O O O O Ru Ru O O O O Ru Ru O O O O Ru Ru O O O O Ru Ru O O O O Ru Ru O O O O Ru Ru O O O O Ru Ru O O O O Ru Ru O O O O Ru Ru O O O O Ru Ru O O O O Ru Ru O O O O Ru Ru O O O O Ru Ru O O O O Ru Ru O O O", "substrate_atoms": 60, "positions_from_the_learned_potential_A": [[-3.98, 10.57, 6.58], [-9.95, 8.22, 7.36], [-5.97, 10.56, 8.98], [-7.96, 8.22, 9.74], [-5.97, 10.56, 12.15], [-7.96, 8.22, 12.92], [-7.96, 10.56, 14.57], [-9.95, 8.22, 15.35], [-4.08, 10.45, 17.72], [-6.47, 12.74, 18.57], [-6.07, 10.27, 20.03], [-10.79, 9.88, 21.12], [0.0, 5.87, 6.58], [-1.99, 8.22, 7.36], [-1.99, 5.87, 8.98], [-3.98, 3.52, 9.74], [-1.99, 5.87, 12.15], [-3.98, 3.52, 12.92], [-3.98, 5.87, 14.57], [-1.99, 8.22, 15.35], [0.17, 5.91, 17.75], [-1.86, 8.25, 18.41], [-1.72, 6.14, 20.08], [-4.31, 8.0, 21.26], [-3.98, 5.87, 6.58], [-5.97, 8.22, 7.36], [-5.97, 5.87, 8.98], [-3.98, 8.22, 9.74], [-5.97, 5.87, 12.15], [-3.98, 8.22, 12.92], [-3.98, 10.56, 14.57], [-5.97, 8.22, 15.35], [-3.94, 5.92, 17.75], [-6.07, 8.01, 18.46], [-6.14, 5.66, 20.08], [-8.24, 7.71, 21.14], [-7.96, 10.57, 6.58], [1.99, 3.52, 7.36], [-9.95, 10.56, 8.98], [-7.96, 12.91, 9.74], [-9.95, 10.56, 12.15], [-7.96, 12.91, 12.92], [0.0, 1.17, 14.57], [1.99, 3.52, 15.35], [-8.16, 10.28, 17.85], [2.42, 3.56, 18.69], [-8.07, 11.87, 20.88], [0.22, 4.03, 21.06], [0.0, 1.18, 6.58], [-1.99, 3.52, 7.36], [1.99, 5.87, 8.98], [-0.0, 3.52, 9.74], [1.99, 5.87, 12.15], [-0.0, 3.52, 12.92], [0.0, 5.87, 14.57], [-1.99, 3.52, 15.35], [0.07, 1.39, 17.68], [-1.91, 3.68, 18.5], [2.21, 6.08, 20.13], [-3.72, 3.94, 21.18], [-4.43, 10.31, 34.38], [-6.42, 7.96, 33.04], [-5.62, 11.25, 33.24], [-8.35, 7.97, 33.19], [-6.87, 9.82, 33.2], [-4.43, 10.3, 31.92], [-6.41, 7.96, 31.17], [-4.43, 10.3, 29.98], [-7.61, 8.9, 29.93], [-6.36, 10.31, 29.95], [-8.86, 7.48, 29.96], [-6.42, 7.96, 28.69], [-4.43, 10.3, 28.01], [-6.42, 7.94, 26.76], [-5.6, 11.23, 26.73], [-8.36, 7.96, 26.77], [-6.85, 9.81, 26.72], [-4.36, 10.3, 25.45], [-6.48, 7.8, 24.82], [-4.17, 10.24, 23.5], [-7.51, 8.9, 23.58], [-6.23, 10.27, 23.47], [-8.76, 7.43, 23.44], [-6.36, 7.82, 22.27], [-6.82, 12.19, 34.38], [-8.8, 9.83, 33.04], [-8.01, 13.12, 33.24], [-10.74, 9.85, 33.19], [-9.26, 11.7, 33.2], [-6.81, 12.18, 31.92], [-8.8, 9.84, 31.17], [-6.81, 12.18, 29.98], [-10.0, 10.77, 29.93], [-8.75, 12.19, 29.95], [-11.24, 9.36, 29.96], [-8.8, 9.83, 28.69], [-6.81, 12.18, 28.01], [-8.79, 9.83, 26.75], [-8.0, 13.12, 26.74], [-10.73, 9.85, 26.75], [-9.25, 11.7, 26.73], [-6.78, 12.2, 25.49], [-8.75, 9.81, 24.81], [-6.75, 12.12, 23.55], [-9.96, 10.76, 23.6], [-8.72, 12.17, 23.55], [-11.24, 9.33, 23.46], [-8.8, 9.78, 22.14], [2.73, 4.67, 34.38], [0.75, 2.32, 33.04], [1.54, 5.61, 33.24], [-1.19, 2.34, 33.19], [0.29, 4.18, 33.2], [2.74, 4.67, 31.92], [0.75, 2.32, 31.17], [2.74, 4.67, 29.98], [-0.45, 3.26, 29.93], [0.8, 4.68, 29.95], [-1.69, 1.84, 29.96], [0.75, 2.32, 28.69], [2.74, 4.67, 28.01], [0.75, 2.33, 26.75], [1.55, 5.61, 26.75], [-1.19, 2.34, 26.74], [0.3, 4.2, 26.74], [2.74, 4.67, 25.49], [0.73, 2.32, 24.81], [2.71, 4.66, 23.59], [-0.53, 3.23, 23.6], [0.74, 4.68, 23.41], [-1.78, 1.83, 23.56], [0.71, 2.29, 22.25], [0.35, 6.55, 34.38], [-1.64, 4.2, 33.04], [-0.85, 7.49, 33.24], [-3.57, 4.22, 33.19], [-2.09, 6.06, 33.2], [0.35, 6.55, 31.92], [-1.64, 4.2, 31.17], [0.35, 6.55, 29.98], [-2.83, 5.14, 29.93], [-1.59, 6.56, 29.95], [-4.08, 3.72, 29.96], [-1.64, 4.2, 28.69], [0.35, 6.55, 28.01], [-1.65, 4.22, 26.75], [-0.85, 7.49, 26.76], [-3.58, 4.21, 26.77], [-2.11, 6.09, 26.74], [0.33, 6.55, 25.52], [-1.66, 4.29, 24.8], [0.25, 6.57, 23.63], [-2.86, 5.26, 23.56], [-1.68, 6.73, 23.44], [-4.12, 3.79, 23.5], [-1.7, 4.24, 22.18], [-2.04, 8.43, 34.38], [-4.03, 6.08, 33.04], [-3.24, 9.37, 33.24], [-5.96, 6.1, 33.19], [-4.48, 7.94, 33.2], [-2.04, 8.43, 31.92], [-4.03, 6.08, 31.17], [-2.04, 8.43, 29.98], [-5.22, 7.02, 29.93], [-3.98, 8.43, 29.95], [-6.47, 5.6, 29.96], [-4.03, 6.08, 28.69], [-2.04, 8.43, 28.01], [-4.05, 6.08, 26.76], [-3.25, 9.37, 26.78], [-5.98, 6.07, 26.8], [-4.49, 7.95, 26.76], [-2.07, 8.46, 25.53], [-4.14, 6.02, 24.82], [-2.13, 8.76, 23.68], [-5.59, 6.52, 23.59], [-3.99, 8.31, 23.46], [-4.08, 10.2, 21.43], [-4.24, 5.9, 22.14]], "relaxed_positions_A": [[-3.98, 10.57, 6.58], [-9.95, 8.22, 7.36], [-5.97, 10.56, 8.98], [-7.96, 8.22, 9.74], [-5.97, 10.56, 12.15], [-7.96, 8.22, 12.92], [-7.96, 10.56, 14.57], [-9.95, 8.22, 15.35], [-4.09, 10.44, 17.75], [-6.53, 12.73, 18.6], [-6.1, 10.29, 20.07], [-10.94, 9.76, 21.18], [0.0, 5.87, 6.58], [-1.99, 8.22, 7.36], [-1.99, 5.87, 8.98], [-3.98, 3.52, 9.74], [-1.99, 5.87, 12.15], [-3.98, 3.52, 12.92], [-3.98, 5.87, 14.57], [-1.99, 8.22, 15.35], [0.14, 5.95, 17.79], [-1.92, 8.22, 18.45], [-1.67, 6.16, 20.21], [-4.33, 7.99, 21.19], [-3.98, 5.87, 6.58], [-5.97, 8.22, 7.36], [-5.97, 5.87, 8.98], [-3.98, 8.22, 9.74], [-5.97, 5.87, 12.15], [-3.98, 8.22, 12.92], [-3.98, 10.56, 14.57], [-5.97, 8.22, 15.35], [-3.95, 5.9, 17.8], [-6.09, 8.01, 18.47], [-6.17, 5.65, 20.14], [-8.21, 7.77, 21.08], [-7.96, 10.57, 6.58], [1.99, 3.52, 7.36], [-9.95, 10.56, 8.98], [-7.96, 12.91, 9.74], [-9.95, 10.56, 12.15], [-7.96, 12.91, 12.92], [0.0, 1.17, 14.57], [1.99, 3.52, 15.35], [-8.17, 10.27, 17.86], [2.46, 3.65, 18.71], [-8.25, 11.7, 20.86], [0.21, 3.98, 21.06], [0.0, 1.18, 6.58], [-1.99, 3.52, 7.36], [1.99, 5.87, 8.98], [-0.0, 3.52, 9.74], [1.99, 5.87, 12.15], [0.0, 3.52, 12.92], [0.0, 5.87, 14.57], [-1.99, 3.52, 15.35], [0.07, 1.43, 17.72], [-1.89, 3.72, 18.53], [2.12, 6.14, 20.18], [-3.74, 3.96, 21.19], [-4.39, 10.29, 34.35], [-6.38, 7.94, 33.02], [-5.59, 11.23, 33.22], [-8.32, 7.95, 33.17], [-6.84, 9.8, 33.17], [-4.39, 10.28, 31.9], [-6.38, 7.94, 31.15], [-4.39, 10.28, 29.95], [-7.58, 8.88, 29.91], [-6.33, 10.29, 29.93], [-8.82, 7.46, 29.93], [-6.38, 7.94, 28.67], [-4.39, 10.28, 27.99], [-6.38, 7.93, 26.74], [-5.57, 11.21, 26.7], [-8.33, 7.95, 26.74], [-6.82, 9.8, 26.68], [-4.34, 10.28, 25.44], [-6.45, 7.77, 24.79], [-4.18, 10.24, 23.48], [-7.51, 8.87, 23.57], [-6.21, 10.23, 23.42], [-8.75, 7.41, 23.43], [-6.35, 7.77, 22.23], [-6.78, 12.17, 34.35], [-8.77, 9.82, 33.02], [-7.98, 13.1, 33.22], [-10.7, 9.83, 33.17], [-9.22, 11.68, 33.17], [-6.78, 12.16, 31.9], [-8.77, 9.82, 31.15], [-6.78, 12.16, 29.95], [-9.96, 10.75, 29.91], [-8.72, 12.17, 29.93], [-11.21, 9.34, 29.93], [-8.77, 9.81, 28.67], [-6.78, 12.16, 27.99], [-8.76, 9.82, 26.72], [-7.97, 13.1, 26.72], [-10.7, 9.82, 26.72], [-9.21, 11.69, 26.7], [-6.76, 12.17, 25.46], [-8.74, 9.8, 24.78], [-6.74, 12.08, 23.53], [-9.98, 10.73, 23.6], [-8.72, 12.13, 23.48], [-11.24, 9.28, 23.47], [-8.85, 9.73, 22.14], [2.77, 4.65, 34.35], [0.78, 2.3, 33.02], [1.57, 5.59, 33.22], [-1.15, 2.32, 33.17], [0.33, 4.16, 33.17], [2.77, 4.65, 31.9], [0.78, 2.3, 31.15], [2.77, 4.65, 29.95], [-0.41, 3.24, 29.91], [0.83, 4.66, 29.93], [-1.66, 1.82, 29.93], [0.78, 2.3, 28.67], [2.77, 4.65, 27.99], [0.78, 2.31, 26.73], [1.58, 5.59, 26.72], [-1.17, 2.32, 26.71], [0.33, 4.18, 26.71], [2.77, 4.64, 25.47], [0.74, 2.29, 24.8], [2.7, 4.62, 23.55], [-0.53, 3.19, 23.59], [0.72, 4.65, 23.38], [-1.77, 1.79, 23.53], [0.71, 2.24, 22.24], [0.38, 6.53, 34.35], [-1.61, 4.18, 33.02], [-0.81, 7.47, 33.22], [-3.54, 4.2, 33.17], [-2.06, 6.04, 33.17], [0.38, 6.53, 31.9], [-1.6, 4.18, 31.15], [0.38, 6.53, 29.95], [-2.8, 5.12, 29.91], [-1.55, 6.54, 29.93], [-4.05, 3.7, 29.93], [-1.61, 4.18, 28.67], [0.38, 6.53, 27.99], [-1.61, 4.19, 26.72], [-0.81, 7.47, 26.73], [-3.55, 4.19, 26.75], [-2.07, 6.06, 26.71], [0.36, 6.53, 25.48], [-1.65, 4.24, 24.78], [0.25, 6.56, 23.57], [-2.84, 5.23, 23.56], [-1.7, 6.72, 23.4], [-4.11, 3.78, 23.53], [-1.71, 4.19, 22.2], [-2.01, 8.41, 34.35], [-3.99, 6.06, 33.02], [-3.2, 9.35, 33.22], [-5.93, 6.08, 33.17], [-4.45, 7.92, 33.17], [-2.01, 8.41, 31.9], [-3.99, 6.06, 31.15], [-2.0, 8.41, 29.95], [-5.19, 7.0, 29.91], [-3.94, 8.41, 29.93], [-6.43, 5.58, 29.93], [-3.99, 6.06, 28.67], [-2.0, 8.41, 27.99], [-4.01, 6.07, 26.74], [-3.21, 9.36, 26.74], [-5.95, 6.06, 26.77], [-4.44, 7.94, 26.73], [-2.0, 8.42, 25.52], [-4.13, 6.02, 24.81], [-2.13, 8.77, 23.65], [-5.59, 6.48, 23.56], [-3.95, 8.34, 23.41], [-4.15, 10.23, 21.39], [-4.18, 5.94, 22.14]], "largest_force_eV_per_A": 0.027}, "notes_on_the_results": {"warnings": ["The joined cell has rearranged, moving an atom of Ag in CaAg by 2.2 Å and an atom of O in RuO₂ by 2.7 Å, and another search could end elsewhere.", "The crystals have begun to react or mix, and the values include that. These atoms have lost at least half of their shortest bonds to their own crystal, and are bonded to the other: 1 O of RuO₂ (from Ru to Ca)."]}, "run_times": ["structure search with the learned potential PET-MAD and D3 (180 atoms): 746 s on 16 vCPUs (AMD EPYC).", "r²SCAN+rVV10 relaxation of a slab in our DFT code, 2 runs (120 to 180 atoms): 185 to 1,457 s each on 16 vCPUs (AMD EPYC, Intel Xeon).", "r²SCAN+rVV10 single point of a slab in our DFT code, 2 runs (120 to 180 atoms): 89 to 399 s each on 16 vCPUs (AMD EPYC).", "r²SCAN+rVV10 relaxation of a slab in our DFT code (60 atoms): 129 s on 16 vCPUs (AMD EPYC).", "r²SCAN+rVV10 single point of a slab in our DFT code (60 atoms): 181 s on 16 vCPUs (AMD EPYC)."]}